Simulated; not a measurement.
{"material": "Pnma Co₂Si(001) on R-3c GaBO₃(10-14)", "family": "metals on semiconductors and insulators", "design": {"substrate": "GaBO3", "film": "Co2Si", "fit": 1}, "method": "One abrupt interface between two stoichiometric slabs in vacuum, at 0 K, with the film strained to the substrate. Indices are on the axes of each space group's standard setting. Each crystal was relaxed beforehand in r²SCAN+rVV10 in VASP. The learned potential PET-MAD ranked its faces and endings, and with D3 chose the arrangement, and but for magnetic metals and some other magnets set the film's thinning and inner displacements and each slab's far face, which DFT holds as they are. r²SCAN+rVV10 in our DFT code (PAW, 480 eV, dipole correction) relaxed up to 6 Å on each side of the interface, and the same atoms of each slab alone, for up to three pairs of endings. The values are those of the pair with the highest work of separation less the cost of its two cuts, which is the potential's less what the bare slabs gain in DFT. Band edges are those of the unstrained bulk crystals in HSE06, plus any spin–orbit shift from r²SCAN in VASP, lined up by the atoms' potentials in each slab's middle, and followed to the interface along any field there.", "check_against_measurements": {"summary": "The barriers were compared with published measurements on 249 pairs, whatever face was measured and with a pair's two barriers related by its measured gap, and were 0.45 eV off for electrons and 0.53 for holes (root mean square), with the largest misses on wide gaps. Their differences between two substrates under one metal beat predicting none, though for electrons only narrowly without the gaps of over 5 eV, but those between two metals on one substrate didn't: they were 0.44 eV off against 0.38, though 70% of those measured at 0.2 eV or more had the right sign. The works were compared with those of 62 pairs, mostly from liquid drops on ceramics or glass and then raised by 28% (the median by which the solid metals' calculated surface energies exceed their liquids' measured surface tensions), and were 0.76 J/m² too high on average, most of all on nitrides, SiC and diamond, and their differences were worse than predicting none (1.04 against 0.54 J/m²). The dipole is unchecked. Where two metals' barriers were calculated to differ by 0.65 eV or more, the measured difference was typically a third of that, so a ranking of metals is the calculation's, and may not hold in real contacts. The 25 electron barriers that were calculated at 0.6 eV or less, with 1.5 eV or more for holes, were 0.5 eV too low on average. About a fifth of the library was added after this comparison: most of its magnets, ordered alloys and semimetals, every crystal of over 24 atoms, and those with Pr, Nd or a noble gas. Eleven electron barriers with those metals, seven of them Cr's, were then 0.77 eV off, or 0.43 without Cr on BN, which was 2.2 eV too low. Three more were stopped unfinished.", "properties": {"electron barrier": {"bar": "missed, with an error in a change of substrate of 0.63 eV, against a bar of 0.40 and 1.31 for predicting no change", "least_change_taken_as_resolved": "0.65 eV"}, "hole barrier": {"bar": "missed, with an error in a change of substrate of 0.80 eV, against a bar of 0.40 and 1.71 for predicting no change", "least_change_taken_as_resolved": "0.8 eV"}}, "failed": {"a barrier's change between two metals on one substrate": "an error of 0.44 eV, against a bar of 0.40 and 0.38 for predicting no change", "work of separation": "an error in a change of 1.04 J/m², against a bar of 0.45 and 0.54 for predicting no change"}}, "known_limit": "Against measurements of liquid metals on crystals with a gap, this method's works of separation did worse than predicting no change. They are those of ideal, clean faces, and can be many times the measured ones, above all on diamond, SiC and nitrides. Our DFT code often warns that a k-mesh, which is shifted off Γ, lacks the crystal's symmetry. For 107 bulk crystals with that warning, the HSE06 gaps were within 0.1 eV of VASP's. Its effect on the slabs is untested.", "warnings": ["Co₂Si is taken to have no magnetic order, and so has no spin here, whether or not r²SCAN would give it a moment.", "Nothing tests how far the two crystals would react in time, or whether this interface could be grown. Other faces, endings or oxygen contents can give very different values."], "substrate": {"formula": "GaBO3", "space_group": "R-3c", "lattice_lengths_A": [4.572, 4.572, 14.143], "face": "(10-14)", "cells_in_the_ending": 1, "outer_planes_before_relaxing": "O₂, Ga₂B₂O₂ at 0.8 Å, O₂ at 1.6 Å, O₂ at 2.6 Å", "on_the_relaxed_bare_face": "each element's outermost atom lies at a depth of 0.0 Å for O, 0.7 Å for B and 0.9 Å for Ga", "hse06_gap_eV": 6.31, "r2scan_rvv10_gap_without_spin_orbit_coupling_eV": 5.06, "spin_orbit_coupling_included": true, "bare_ionisation_energy_eV": 9.39, "bare_electron_affinity_eV": 3.08}, "film": {"formula": "Co2Si", "space_group": "Pnma", "lattice_lengths_A": [4.798, 3.659, 6.982], "face": "(001)", "cells_in_the_ending": 1, "outer_planes_before_relaxing": "CoSi, Co at 1.1 Å, Co at 1.5 Å, CoSi at 2.4 Å", "on_the_relaxed_bare_face": "each element's outermost atom lies at a depth of 0.0 Å for Co and 0.2 Å for Si", "note": "The lattice lengths are the unstrained crystal's, and the bare levels the strained film's.", "bare_work_function_eV": 4.71}, "fit": "2 cells of Co₂Si(001) on 1 of GaBO₃(10-14), with [100] along [1-210], in 32.4 Å² and 118 atoms; the film is strained by −3.3% and −4.7% in the plane and +3.6% along its normal", "values": {"electron_barrier_eV": 2.12, "hole_barrier_eV": 4.18, "work_of_separation_J_per_m2": 1.03, "shortest_distance_across_A": 1.99, "interface_dipole_eV": -0.5}, "standard_errors": {}, "definitions": {"electron_barrier_eV": "The substrate's conduction edge less the Fermi level.", "hole_barrier_eV": "The Fermi level less the substrate's valence edge.", "work_of_separation_J_per_m2": "The energy to part the interface into two relaxed slabs, with the film still strained.", "shortest_distance_across_A": "The shortest distance between an atom of the substrate and one of the film.", "interface_dipole_eV": "How far joining raises the film's levels against the substrate's, from where a common vacuum level puts them."}, "search": ["the learned potential PET-MAD, with D3's dispersion, relaxed 32 placings, and has a work of separation of 1.23 J/m² for this one", "GaBO₃ ends, before relaxing and in one cell of its face, in O₂, Ga₂B₂O₂ at 0.8 Å, O₂ at 1.6 Å, O₂ at 2.6 Å", "Co₂Si ends, before relaxing and in one cell of its face, in CoSi, Co at 1.1 Å, Co at 1.5 Å, CoSi at 2.4 Å"], "other_endings": [], "bonding": "shortest distance across 1.99 Å (Co–O, the film's atom first); contacts within 1.17 times their covalent radii and 0.7 Å of both atoms' shortest: Co–O 6.2 per nm² at 1.99 Å", "structure": {"cell_A": [[4.572, 0.0, 0.0], [0.0, 7.078, 0.0], [0.0, 0.0, 46.08]], "symbols": "O O Ga Ga B B O O O O O O Ga Ga B B O O O O O O Ga Ga B B O O O O O O Ga Ga B B O O O O O O Ga Ga B B O O O O O O Ga Ga B B O O O O O O Ga Ga B B O O O O Co Si Co Co Si Co Co Si Co Co Si Co Co Si Co Co Si Co Co Si Co Co Si Co Co Si Co Co Si Co Co Si Co Co Si Co Co Si Co Co Si Co Co Si Co Co Si Co", "substrate_atoms": 70, "positions_from_the_learned_potential_A": [[1.49, 4.34, 6.84], [3.08, 0.8, 6.84], [4.49, 7.06, 7.74], [0.08, 3.52, 7.74], [2.36, 1.7, 7.53], [2.21, 5.24, 7.53], [0.96, 1.72, 7.5], [3.61, 5.26, 7.5], [3.01, 2.64, 8.37], [1.56, 6.18, 8.37], [3.87, 0.25, 9.54], [0.7, 3.79, 9.54], [2.31, 2.92, 10.25], [2.26, 6.46, 10.25], [0.0, 4.7, 10.3], [4.57, 1.16, 10.31], [3.2, 4.7, 10.25], [1.37, 1.16, 10.25], [0.69, 5.59, 11.08], [3.88, 2.05, 11.08], [1.6, 3.22, 12.12], [2.97, 6.76, 12.12], [4.57, 5.88, 12.92], [4.57, 2.34, 12.92], [2.29, 0.57, 12.92], [2.29, 4.11, 12.92], [0.91, 0.57, 12.92], [3.66, 4.11, 12.92], [2.97, 1.46, 13.71], [1.6, 5.0, 13.71], [3.88, 6.18, 14.76], [0.69, 2.64, 14.76], [2.29, 1.76, 15.56], [2.29, 5.3, 15.56], [4.57, 3.53, 15.56], [4.57, 7.07, 15.56], [3.19, 3.53, 15.56], [1.38, 7.07, 15.56], [0.69, 4.42, 16.35], [3.88, 0.88, 16.35], [1.6, 2.05, 17.4], [2.97, 5.59, 17.4], [4.57, 4.71, 18.19], [4.57, 1.17, 18.19], [2.29, 6.48, 18.19], [2.29, 2.94, 18.19], [0.91, 6.48, 18.19], [3.66, 2.94, 18.19], [2.97, 0.29, 18.99], [1.6, 3.83, 18.99], [3.89, 5.0, 20.06], [0.68, 1.46, 20.06], [2.28, 0.6, 20.8], [2.29, 4.14, 20.79], [0.0, 2.36, 20.83], [0.0, 5.9, 20.83], [3.2, 2.36, 20.88], [1.38, 5.9, 20.88], [0.7, 3.26, 21.61], [3.87, 6.8, 21.62], [1.59, 0.89, 22.73], [2.98, 4.42, 22.74], [0.03, 3.54, 23.39], [4.54, 0.01, 23.4], [2.29, 5.32, 23.54], [2.28, 1.78, 23.54], [0.9, 5.31, 23.58], [3.66, 1.78, 23.56], [2.96, 6.28, 24.24], [1.58, 2.71, 24.26], [0.46, 5.24, 39.24], [2.7, 5.24, 39.08], [3.87, 7.01, 38.23], [1.61, 7.01, 37.91], [0.54, 5.24, 36.99], [2.86, 5.24, 36.69], [4.44, 7.01, 35.82], [2.22, 7.01, 35.5], [1.16, 5.24, 34.66], [3.45, 5.24, 34.28], [4.52, 7.01, 33.47], [2.16, 7.01, 33.14], [0.57, 5.25, 32.23], [2.78, 5.25, 31.9], [3.86, 7.02, 31.1], [1.57, 7.02, 30.7], [0.51, 5.25, 29.88], [2.86, 5.25, 29.56], [4.44, 7.02, 28.68], [2.21, 7.01, 28.34], [1.15, 5.24, 27.46], [3.42, 5.25, 27.16], [0.09, 7.03, 26.38], [2.3, 7.0, 25.96], [0.46, 1.7, 39.24], [2.7, 1.71, 39.08], [3.87, 3.47, 38.23], [1.61, 3.48, 37.91], [0.54, 1.71, 36.99], [2.86, 1.71, 36.69], [4.44, 3.47, 35.82], [2.22, 3.48, 35.5], [1.16, 1.71, 34.66], [3.45, 1.71, 34.28], [4.52, 3.47, 33.47], [2.16, 3.47, 33.14], [0.57, 1.71, 32.23], [2.78, 1.71, 31.9], [3.86, 3.48, 31.1], [1.58, 3.48, 30.7], [0.51, 1.71, 29.88], [2.87, 1.71, 29.55], [4.46, 3.48, 28.69], [2.23, 3.47, 28.33], [1.16, 1.7, 27.46], [3.43, 1.7, 27.11], [4.53, 3.49, 26.39], [2.2, 3.5, 25.97]], "relaxed_positions_A": [[1.49, 4.34, 6.84], [3.08, 0.8, 6.84], [4.49, 7.06, 7.74], [0.08, 3.52, 7.74], [2.36, 1.7, 7.53], [2.21, 5.24, 7.53], [0.96, 1.72, 7.5], [3.61, 5.26, 7.5], [3.01, 2.64, 8.37], [1.56, 6.18, 8.37], [3.87, 0.25, 9.54], [0.7, 3.79, 9.54], [2.31, 2.92, 10.25], [2.26, 6.46, 10.25], [0.0, 4.7, 10.3], [4.57, 1.16, 10.31], [3.2, 4.7, 10.25], [1.37, 1.16, 10.25], [0.69, 5.59, 11.08], [3.88, 2.05, 11.08], [1.6, 3.22, 12.12], [2.97, 6.76, 12.12], [4.57, 5.88, 12.92], [4.57, 2.34, 12.92], [2.29, 0.57, 12.92], [2.29, 4.11, 12.92], [0.91, 0.57, 12.92], [3.66, 4.11, 12.92], [2.97, 1.46, 13.71], [1.6, 5.0, 13.71], [3.88, 6.18, 14.76], [0.69, 2.64, 14.76], [2.29, 1.76, 15.56], [2.29, 5.3, 15.56], [4.57, 3.53, 15.56], [4.57, 7.07, 15.56], [3.19, 3.53, 15.56], [1.38, 7.07, 15.56], [0.69, 4.42, 16.35], [3.88, 0.88, 16.35], [1.6, 2.05, 17.4], [2.97, 5.59, 17.4], [4.57, 4.71, 18.19], [4.57, 1.17, 18.19], [2.29, 6.48, 18.19], [2.29, 2.94, 18.19], [0.91, 6.48, 18.19], [3.66, 2.94, 18.19], [2.97, 0.29, 18.99], [1.6, 3.83, 18.99], [3.89, 5.0, 20.03], [0.69, 1.46, 20.03], [2.29, 0.58, 20.83], [2.29, 4.12, 20.82], [0.0, 2.35, 20.82], [-0.0, 5.89, 20.83], [3.2, 2.35, 20.83], [1.38, 5.88, 20.84], [0.69, 3.25, 21.6], [3.89, 6.79, 21.62], [1.59, 0.89, 22.66], [2.98, 4.41, 22.67], [0.0, 3.51, 23.43], [4.57, -0.01, 23.48], [2.26, 5.3, 23.46], [2.29, 1.77, 23.47], [0.89, 5.27, 23.5], [3.67, 1.76, 23.49], [2.93, 6.24, 24.19], [1.6, 2.68, 24.21], [0.46, 5.35, 39.22], [2.7, 5.35, 39.06], [3.87, 7.12, 38.21], [1.61, 7.12, 37.89], [0.54, 5.35, 36.97], [2.86, 5.35, 36.66], [4.44, 7.12, 35.8], [2.22, 7.12, 35.47], [1.16, 5.35, 34.64], [3.45, 5.35, 34.25], [4.52, 7.12, 33.44], [2.16, 7.12, 33.12], [0.57, 5.36, 32.2], [2.78, 5.36, 31.88], [3.87, 7.13, 31.05], [1.59, 7.13, 30.65], [0.51, 5.36, 29.83], [2.86, 5.36, 29.51], [4.45, 7.12, 28.61], [2.2, 7.12, 28.24], [1.12, 5.34, 27.35], [3.41, 5.37, 27.12], [0.05, 7.16, 26.27], [2.25, 7.13, 25.84], [0.46, 1.81, 39.22], [2.7, 1.81, 39.06], [3.87, 3.58, 38.21], [1.61, 3.58, 37.89], [0.54, 1.81, 36.97], [2.86, 1.81, 36.66], [4.44, 3.58, 35.8], [2.22, 3.58, 35.47], [1.16, 1.81, 34.64], [3.45, 1.81, 34.25], [4.52, 3.58, 33.44], [2.16, 3.58, 33.12], [0.57, 1.82, 32.2], [2.78, 1.82, 31.88], [3.87, 3.59, 31.06], [1.59, 3.59, 30.65], [0.51, 1.82, 29.83], [2.87, 1.81, 29.5], [4.45, 3.59, 28.62], [2.23, 3.59, 28.24], [1.13, 1.82, 27.37], [3.42, 1.79, 27.09], [4.5, 3.62, 26.28], [2.2, 3.6, 25.87]], "largest_force_eV_per_A": 0.093}, "notes_on_the_results": {"warnings": ["Co₂Si relaxed to a volume 6% under that of the measured structure from which it started."]}, "run_times": ["structure search with the learned potential PET-MAD and D3 (118 atoms): 430 s on 16 vCPUs (AMD EPYC).", "r²SCAN+rVV10 potentials and edges of a bulk crystal in our DFT code (10 atoms): 4 s on 16 vCPUs (AMD EPYC).", "HSE06 band edges of a bulk crystal in our DFT code (10 atoms): 15 s on 16 vCPUs (Intel Xeon).", "r²SCAN+rVV10 relaxation of a slab in our DFT code, 3 runs (48 to 118 atoms): 45 to 823 s each on 16 vCPUs (Intel Xeon).", "r²SCAN+rVV10 single point of a slab in our DFT code, 3 runs (48 to 118 atoms): 77 to 574 s each on 16 vCPUs (Intel Xeon)."]}